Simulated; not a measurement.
{"formula": "AlCrTe4", "space_group": "P2/m", "property": "band gap", "method": {"name": "HSE06, without phonons or spin–orbit coupling", "program": "dft", "known_error": "In our tests HSE06 left no gap in two magnets that are measured to have one of about 1 eV or more."}, "notes": ["The calculation keeps the crystal's symmetry, so it could miss a gap that needs orbitals or charges to order, or atoms to pair.", "The remaining notes are on the crystal's structure and ground state.", "r²SCAN+rVV10 can give a metal moments that are too large, or that the real one lacks, and can choose the wrong order."], "caution": "The crystal's structure or ground state is in some doubt; see the notes after the results.", "values": {"band_gap_eV": 0.0}, "structure": {"cell": {"a": 6.608, "b": 3.807, "c": 6.874, "beta": 109.87}, "sites": [["Al", "1a", 0, 0, 0], ["Cr", "1f", 0, 0.5, 0.5], ["Te", "2m", 0.2474, 0, 0.748], ["Te", "2n", 0.2552, 0.5, 0.2666]], "relaxed_in": "r²SCAN+rVV10", "starting_structure": "a calculated one from the Alexandria database"}, "ground_state": {"method": "r²SCAN+rVV10", "program": "dft", "energy_above_hull_meV_per_atom": 106, "band_gap_eV": 0.0, "band_gap_with_spin_orbit_eV": 0.0, "magnetic_order": "antiferromagnetic"}, "notes_on_the_results": {"notes": ["The remaining notes are on the crystal's structure and ground state.", "Started from a learned potential's guess instead, DFT relaxes the crystal into another form, with space group P2/m and 27.56 Å³ per atom, which is 14 meV per atom lower, and which the energy above the hull doesn't count."]}, "run_times": {"this_property": ["HSE06 single point with band energies (12 atoms, 48 k-points, bands at 10 k-points, spin-polarised): 81 s on 16 vCPUs (AMD EPYC).", "HSE06 single point with band energies (12 atoms, 48 k-points, bands at 10 k-points, spin-polarised): 57 s on 32 vCPUs (AMD EPYC).", "PBEsol+U single point, 6 runs (12 atoms, 8 k-points, spin-polarised): 7 to 11 s each on 4 vCPUs (AMD EPYC), summing to 54 s.", "PBEsol+U search for the lowest filling of the orbitals (12 atoms, 8 k-points, spin-polarised, light settings): 9 s on 4 vCPUs (AMD EPYC).", "Together these used 56 vCPU-minutes."]}}